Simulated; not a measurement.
{"material": "amorphous Ga₀.₇Mg₀.₃O₁.₁₆N₀.₁₃ on Si", "family": "amorphous insulators on silicon, germanium and other cubic channels", "design": {"channel": "Si", "host": "Ga", "guest": "Mg", "share": 0.3, "nitrogen": 0.1}, "what": "one cell of amorphous Ga₀.₇Mg₀.₃O₁.₁₆N₀.₁₃", "formula": "Ga39Mg17N7O65", "method": "Quenched from the melt with the learned potential PET-MAD, which also gave the vibrations, and relaxed with its cell in r²SCAN (our DFT code). The gap with vibrations is from one snapshot, so its difference from the gap at rest is noisy. A gap is at Γ. It passes over one filled level for every 20 anions, and up to as many empty ones that are spread over fewer than ten atoms. The optical permittivity is from r²SCAN in VASP.", "check_against_measurements": {"summary": "This method failed its check, against internal photoemission from one group on 12 channels and photoemission from seven groups on silicon. Between channels, a change in the insulator's conduction edge over the channel's valence edge was 0.68 eV off (root mean square), where 0.5 was allowed and predicting no change gives 0.70. A change of insulator was 0.69 eV off for electrons, against 0.64, and 0.87 for holes, against 0.92. Without silica, both were about twice as far off as predicting no change. Against internal photoemission, the conduction edges of insulators other than silica lay 0.5 eV too low on silicon, on average, and 0.5 eV too high on germanium. Barriers for holes were 0.7 eV too high on average, and Al₂O₃'s and HfO₂'s on silicon 0.9 to 2.3 eV too high. Nine of the alloy channels weren't compared, SiGe among them. The channel's gap, which the barrier for electrons subtracts, is unchecked, as are the density, the permittivity and the bonds.", "properties": {}}, "caveats": ["By our own rule, a cell is partly crystallised if its cations' strongest Bragg peak is over half a perfect crystal's. Glassy ones have 0.15 to 0.4 of it, and some lie between.", "The hybrid's gaps of these glasses can miss those of real films by about 2 eV either way. Silica's is 9.9 eV against a measured 8.9 (Afanas'ev and Stesmans, 2000)."], "quench_ps": 13.8, "partly_crystallised": false, "density_g_cm3": 4.36, "optical_permittivity_zz": 3.382, "gap_ev": {"r2scan": 2.537, "hse06": 3.554, "dielectric_dependent_pbe0": 4.701, "dielectric_dependent_pbe0_with_vibrations": 4.511}, "cations": {"Ga": {"anions_around": 4.282, "median_bond_angstrom": 1.89}, "Mg": {"anions_around": 4.529, "median_bond_angstrom": 2.047}}, "largest_force_left_ev_angstrom": 0.019, "structure_from_learned_potential": {"lattice_angstrom": [[11.746, 0.0, 0.0], [0.0, 11.746, 0.0], [0.0, 0.0, 11.746]], "sites_fractional": [["O", 0.781, 0.7759, 0.4928], ["O", 0.1324, 0.3337, 0.1622], ["Ga", 0.8361, 0.9181, 0.4608], ["O", 0.4909, 0.437, 0.4928], ["O", 0.8341, 0.3009, 0.479], ["Ga", 0.7927, 0.0405, 0.2712], ["O", 0.3424, 0.1204, 0.7729], ["O", 0.6813, 0.0758, 0.1695], ["O", 0.5516, 0.481, 0.8583], ["Ga", 0.0113, 0.4072, 0.0671], ["O", 0.3182, 0.5775, 0.485], ["Ga", 0.6634, 0.7576, 0.0637], ["O", 0.296, 0.3791, 0.3355], ["Ga", 0.6244, 0.1708, 0.0264], ["O", 0.0898, 0.1751, 0.8419], ["Ga", 0.8333, 0.5649, 0.1639], ["O", 0.603, 0.6096, 0.0651], ["Ga", 0.4077, 0.4458, 0.7955], ["Ga", 0.8637, 0.2475, 0.146], ["O", 0.2895, 0.8697, 0.1748], ["Ga", 0.2141, 0.1963, 0.1414], ["Ga", 0.562, 0.3106, 0.5542], ["Ga", 0.906, 0.8075, 0.1939], ["Ga", 0.3704, 0.8928, 0.5471], ["O", 0.7593, 0.8654, 0.705], ["O", 0.9334, 0.6481, 0.2646], ["Ga", 0.1093, 0.7666, 0.9128], ["O", 0.1679, 0.6828, 0.0416], ["N", 0.7355, 0.0439, 0.4312], ["Mg", 0.2205, 0.7074, 0.4618], ["Ga", 0.0307, 0.1042, 0.9748], ["O", 0.7274, 0.5178, 0.277], ["O", 0.3026, 0.1545, 0.2652], ["O", 0.8915, 0.9161, 0.3141], ["O", 0.3533, 0.0393, 0.48], ["O", 0.2964, 0.2465, 0.0085], ["O", 0.0342, 0.4459, 0.3842], ["O", 0.9045, 0.3904, 0.1972], ["Ga", 0.5483, 0.9997, 0.1724], ["Ga", 0.4383, 0.6441, 0.4074], ["Mg", 0.3057, 0.9817, 0.319], ["Mg", 0.7374, 0.6383, 0.4064], ["O", 0.9586, 0.4157, 0.6393], ["Mg", 0.8905, 0.7872, 0.6371], ["Mg", 0.8561, 0.4241, 0.3528], ["Ga", 0.2688, 0.9732, 0.79], ["Ga", 0.2209, 0.5599, 0.9555], ["N", 0.6609, 0.4514, 0.6378], ["O", 0.4471, 0.7265, 0.9004], ["O", 0.2767, 0.3632, 0.7722], ["O", 0.9119, 0.1367, 0.2391], ["O", 0.0561, 0.8488, 0.176], ["O", 0.1815, 0.6589, 0.3019], ["Mg", 0.0379, 0.0076, 0.2463], ["Ga", 0.7817, 0.157, 0.536], ["Mg", 0.9121, 0.6147, 0.8814], ["O", 0.1441, 0.0025, 0.3845], ["O", 0.7443, 0.3303, 0.8186], ["O", 0.4896, 0.1107, 0.0789], ["O", 0.5063, 0.2584, 0.9273], ["Mg", 0.2353, 0.1548, 0.4376], ["N", 0.1314, 0.0679, 0.095], ["Mg", 0.5702, 0.5158, 0.2041], ["O", 0.9615, 0.9131, 0.5567], ["Ga", 0.0463, 0.6005, 0.3562], ["Ga", 0.4172, 0.3567, 0.0334], ["Mg", 0.4268, 0.2726, 0.2938], ["N", 0.3648, 0.4925, 0.9619], ["Mg", 0.4374, 0.7993, 0.2411], ["Mg", 0.8282, 0.2206, 0.9068], ["N", 0.9108, 0.038, 0.8817], ["Ga", 0.1115, 0.9458, 0.5298], ["O", 0.1382, 0.0193, 0.6756], ["O", 0.7536, 0.6086, 0.847], ["O", 0.5295, 0.9294, 0.5489], ["O", 0.9614, 0.2556, 0.0139], ["O", 0.6696, 0.1193, 0.8699], ["N", 0.3615, 0.979, 0.9368], ["O", 0.8754, 0.1199, 0.6623], ["Mg", 0.7667, 0.0214, 0.7659], ["O", 0.0649, 0.6518, 0.5026], ["Ga", 0.6133, 0.2438, 0.7829], ["Ga", 0.1751, 0.754, 0.1825], ["Ga", 0.1425, 0.3508, 0.3179], ["Ga", 0.3327, 0.2447, 0.6851], ["O", 0.2888, 0.2836, 0.5441], ["O", 0.4912, 0.3667, 0.1675], ["O", 0.5237, 0.2096, 0.4278], ["Ga", 0.2409, 0.9583, 0.0407], ["Ga", 0.6939, 0.476, 0.7965], ["O", 0.3604, 0.8594, 0.7151], ["Ga", 0.358, 0.7107, 0.7697], ["O", 0.5896, 0.705, 0.697], ["O", 0.1111, 0.4479, 0.9496], ["Ga", 0.553, 0.5707, 0.6126], ["O", 0.8556, 0.931, 0.1052], ["O", 0.0964, 0.2347, 0.4108], ["O", 0.2107, 0.6669, 0.8295], ["Ga", 0.397, 0.1334, 0.9351], ["Ga", 0.0073, 0.0752, 0.7459], ["O", 0.5783, 0.6576, 0.48], ["Ga", 0.9776, 0.5674, 0.5966], ["O", 0.4075, 0.5737, 0.698], ["N", 0.6915, 0.8442, 0.9311], ["Mg", 0.6362, 0.8084, 0.5747], ["O", 0.6546, 0.197, 0.6267], ["O", 0.9119, 0.5313, 0.0315], ["Mg", 0.5012, 0.8774, 0.9436], ["O", 0.8487, 0.539, 0.4863], ["Ga", 0.8542, 0.8986, 0.9553], ["Mg", 0.0063, 0.3182, 0.5126], ["Mg", 0.1751, 0.3075, 0.8862], ["O", 0.156, 0.9127, 0.9019], ["Ga", 0.3347, 0.4234, 0.4796], ["O", 0.7421, 0.2637, 0.051], ["O", 0.4832, 0.3083, 0.703], ["Ga", 0.5259, 0.0499, 0.447], ["Ga", 0.6943, 0.7504, 0.8018], ["O", 0.482, 0.9722, 0.3068], ["O", 0.472, 0.6369, 0.2587], ["O", 0.9455, 0.6547, 0.7172], ["Ga", 0.8046, 0.4212, 0.586], ["O", 0.954, 0.7707, 0.9251], ["O", 0.3726, 0.7929, 0.4068], ["O", 0.2175, 0.8385, 0.5549], ["O", 0.5392, 0.8519, 0.1136], ["O", 0.7769, 0.7187, 0.1589], ["Ga", 0.4946, 0.5908, 0.9593]]}, "structure_after_r2scan": {"lattice_angstrom": [[11.781, 0.091, -0.068], [0.091, 11.665, -0.044], [-0.068, -0.044, 11.836]], "sites_fractional": [["O", 0.7781, 0.7769, 0.4929], ["O", 0.1305, 0.3337, 0.1636], ["Ga", 0.8342, 0.9171, 0.4585], ["O", 0.4891, 0.437, 0.4971], ["O", 0.8308, 0.301, 0.4773], ["Ga", 0.7877, 0.053, 0.283], ["O", 0.3406, 0.1213, 0.7739], ["O", 0.6859, 0.0661, 0.168], ["O", 0.5529, 0.4811, 0.8577], ["Ga", 0.0112, 0.4081, 0.0662], ["O", 0.3201, 0.5813, 0.4858], ["Ga", 0.6638, 0.7563, 0.0612], ["O", 0.294, 0.3788, 0.3395], ["Ga", 0.6254, 0.1657, 0.0242], ["O", 0.0911, 0.1733, 0.8468], ["Ga", 0.8337, 0.5668, 0.1619], ["O", 0.6052, 0.6081, 0.065], ["Ga", 0.4078, 0.4464, 0.7974], ["Ga", 0.8644, 0.2491, 0.1453], ["O", 0.2907, 0.8669, 0.1723], ["Ga", 0.2139, 0.195, 0.1422], ["Ga", 0.5621, 0.3104, 0.5586], ["Ga", 0.9082, 0.8103, 0.1934], ["Ga", 0.3691, 0.8932, 0.5476], ["O", 0.7593, 0.8651, 0.7062], ["O", 0.9341, 0.6473, 0.2613], ["Ga", 0.1104, 0.7673, 0.9082], ["O", 0.1664, 0.6857, 0.0402], ["N", 0.7323, 0.0469, 0.4365], ["Mg", 0.2188, 0.7087, 0.4574], ["Ga", 0.0301, 0.0992, 0.976], ["O", 0.7272, 0.5224, 0.2749], ["O", 0.3035, 0.1535, 0.2655], ["O", 0.8797, 0.9196, 0.3105], ["O", 0.3534, 0.0399, 0.4797], ["O", 0.2965, 0.2463, 0.0116], ["O", 0.0313, 0.4462, 0.3829], ["O", 0.902, 0.3942, 0.1945], ["Ga", 0.5506, 0.9974, 0.1743], ["Ga", 0.4372, 0.646, 0.4064], ["Mg", 0.3046, 0.9775, 0.3209], ["Mg", 0.7329, 0.6401, 0.4059], ["O", 0.9592, 0.4154, 0.6342], ["Mg", 0.8903, 0.7877, 0.6364], ["Mg", 0.8556, 0.4276, 0.3505], ["Ga", 0.2676, 0.9743, 0.7908], ["Ga", 0.2221, 0.5601, 0.9566], ["N", 0.6611, 0.4489, 0.6373], ["O", 0.4491, 0.7272, 0.8999], ["O", 0.2769, 0.3638, 0.777], ["O", 0.9083, 0.1427, 0.2459], ["O", 0.0599, 0.8446, 0.2039], ["O", 0.1854, 0.6501, 0.2982], ["Mg", 0.0353, 0.0093, 0.2473], ["Ga", 0.7801, 0.1596, 0.54], ["Mg", 0.9152, 0.6116, 0.8764], ["O", 0.1434, 0.0046, 0.3875], ["O", 0.7422, 0.3288, 0.8219], ["O", 0.4937, 0.1041, 0.0748], ["O", 0.505, 0.2571, 0.929], ["Mg", 0.2372, 0.1565, 0.4372], ["N", 0.1315, 0.0661, 0.0967], ["Mg", 0.5717, 0.5153, 0.2025], ["O", 0.961, 0.9107, 0.5528], ["Ga", 0.0482, 0.6006, 0.3512], ["Ga", 0.4175, 0.3562, 0.0346], ["Mg", 0.4253, 0.2735, 0.2957], ["N", 0.3671, 0.4934, 0.9629], ["Mg", 0.4392, 0.7991, 0.2388], ["Mg", 0.8274, 0.2182, 0.9091], ["N", 0.9104, 0.0388, 0.8783], ["Ga", 0.1098, 0.9472, 0.5298], ["O", 0.1359, 0.019, 0.6763], ["O", 0.7566, 0.6074, 0.8426], ["O", 0.5277, 0.9282, 0.5496], ["O", 0.9604, 0.2544, 0.0159], ["O", 0.6693, 0.1169, 0.8696], ["N", 0.3589, 0.9788, 0.9363], ["O", 0.8775, 0.122, 0.6615], ["Mg", 0.7685, 0.0239, 0.7626], ["O", 0.0652, 0.652, 0.4974], ["Ga", 0.612, 0.2436, 0.7858], ["Ga", 0.1781, 0.751, 0.1831], ["Ga", 0.1412, 0.3511, 0.3183], ["Ga", 0.3319, 0.2465, 0.6869], ["O", 0.2861, 0.2871, 0.5473], ["O", 0.4899, 0.3658, 0.1698], ["O", 0.5215, 0.2104, 0.4312], ["Ga", 0.2416, 0.9568, 0.0403], ["Ga", 0.6933, 0.4754, 0.795], ["O", 0.3593, 0.86, 0.715], ["Ga", 0.3589, 0.7111, 0.7702], ["O", 0.5896, 0.7049, 0.6968], ["O", 0.1127, 0.4483, 0.9519], ["Ga", 0.551, 0.5696, 0.612], ["O", 0.8835, 0.9323, 0.0948], ["O", 0.0971, 0.2341, 0.4085], ["O", 0.2136, 0.6666, 0.8303], ["Ga", 0.3953, 0.1331, 0.9356], ["Ga", 0.0075, 0.0776, 0.7478], ["O", 0.5765, 0.6578, 0.4811], ["Ga", 0.9792, 0.567, 0.5897], ["O", 0.4075, 0.573, 0.6991], ["N", 0.693, 0.8438, 0.9318], ["Mg", 0.6358, 0.8076, 0.5765], ["O", 0.654, 0.1946, 0.6313], ["O", 0.9121, 0.5329, 0.0293], ["Mg", 0.5014, 0.8789, 0.9447], ["O", 0.8456, 0.5409, 0.4848], ["Ga", 0.8562, 0.897, 0.9503], ["Mg", 0.0034, 0.3145, 0.509], ["Mg", 0.1764, 0.3063, 0.8881], ["O", 0.1548, 0.9144, 0.9015], ["Ga", 0.3336, 0.4255, 0.4823], ["O", 0.7408, 0.2592, 0.0524], ["O", 0.4821, 0.3077, 0.7047], ["Ga", 0.523, 0.0495, 0.4487], ["Ga", 0.6946, 0.7508, 0.8015], ["O", 0.4835, 0.972, 0.3067], ["O", 0.4732, 0.6363, 0.2596], ["O", 0.9472, 0.6526, 0.7119], ["Ga", 0.8044, 0.424, 0.5831], ["O", 0.9563, 0.769, 0.9146], ["O", 0.3697, 0.7962, 0.4026], ["O", 0.2178, 0.8388, 0.5533], ["O", 0.5395, 0.8496, 0.1133], ["O", 0.7789, 0.7239, 0.1563], ["Ga", 0.4962, 0.5905, 0.9593]]}, "run_times": ["r²SCAN and HSE06 on the channel's crystal in our DFT code (8 atoms): 26 s on 16 vCPUs (Intel Xeon).", "melt, quench and vibrations of the glass with PET-MAD, 6 runs (128 atoms): 2,929 to 4,520 s each on 4 vCPUs (AMD EPYC).", "r²SCAN relaxation of the glass in our DFT code, 6 runs (128 atoms): 107 to 373 s each on 16 vCPUs (AMD EPYC, Intel Xeon).", "levels of the glass in our DFT code, once with HSE06 and twice with dielectric-dependent PBE0, 6 runs (128 atoms): 424 to 734 s each on 16 vCPUs (AMD EPYC, Intel Xeon).", "melt and quench of the insulator on the channel with PET-MAD, 10 runs (247 atoms): 825 to 1,395 s each on 16 vCPUs (AMD EPYC, Intel Xeon).", "r²SCAN relaxation of the stack in our DFT code, 10 runs (247 atoms): 130 to 752 s each on 16 vCPUs (AMD EPYC, Intel Xeon)."]}